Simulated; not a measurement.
{"formula": "Rb2Co(SO4)2·6H2O", "space_group": "P2_1/c", "property": "refractive index and optical absorption", "method": {"name": "r²SCAN+U by independent particles, moved to HSE06's gap, without excitons, local fields, phonons or spin–orbit coupling", "program": "dft", "known_error": "We have no test on magnets, and in our tests on 54 other crystals with direct gaps over 1.2 eV, it missed the refractive index measured below the gap by 3% on average."}, "notes": ["In a magnet one shift for all transitions is crude, and those within an ion's own shell, which colour many such crystals, are missing.", "The onsets share the error of HSE06's gap. In our tests on 44 magnetic insulators of 3d metals, HSE06 missed the measured gap, mostly an edge of absorption, by 0.7 eV on average, and was usually too wide.", "Coordinates of k are in the reciprocal axes of the conventional cell.", "The remaining notes are on the crystal's structure and ground state.", "In our tests on oxides, the gap in r²SCAN with a U missed measured ones by 0.5 eV on average, and was about as often too wide as too narrow.", "r²SCAN+U can choose the wrong magnetic order, or give one to a crystal that really has none."], "caution": "The crystal's structure or ground state is in some doubt; see the notes after the results.", "structure": {"cell": {"a": 6.246, "b": 12.376, "c": 9.16, "beta": 105.53}, "sites": [["Rb", "4e", 0.3434, 0.1531, 0.6322], ["Co", "2a", 0, 0, 0], ["H", "4e", 0.0175, 0.6881, 0.649], ["H", "4e", 0.078, 0.5979, 0.7738], ["H", "4e", 0.0859, 0.1256, 0.2473], ["H", "4e", 0.3169, 0.0912, 0.2194], ["H", "4e", 0.3256, 0.644, 0.5259], ["H", "4e", 0.3372, 0.5622, 0.3985], ["S", "4e", 0.2734, 0.6369, 0.0952], ["O", "4e", 0.0168, 0.1134, 0.8286], ["O", "4e", 0.0605, 0.6752, 0.121], ["O", "4e", 0.1631, 0.1123, 0.1691], ["O", "4e", 0.2306, 0.5722, 0.9549], ["O", "4e", 0.2982, 0.5681, 0.4951], ["O", "4e", 0.3935, 0.5683, 0.2247], ["O", "4e", 0.4157, 0.7312, 0.0856]], "relaxed_in": "r²SCAN+U (U = 2.3 eV on Co)", "starting_structure": "a measured one from the Crystallography Open Database"}, "values": {"refractive_index_at_long_wavelengths": 1.51, "electronic_permittivity": 2.28, "refractive_index_at_589_nm": 1.52, "refractive_index_at_589_nm_by_polarisation": {"nearly perpendicular to the bc plane": 1.51, "along b": 1.52, "at 5° from c": 1.53}, "birefringence_at_long_wavelengths": 0.012, "birefringence_at_589_nm": 0.012, "abbe_number": 80, "onset_of_direct_absorption_at_1_per_μm_eV": 6.11, "onset_above_band_gap_eV": 0.98, "onset_of_direct_absorption_at_10_per_μm_eV": 8.6, "direct_absorption_at_589_nm_per_μm": 0, "efficiency_of_an_ideal_solar_cell_0.5_μm_thick_by_direct_absorption_percent": 0.0}, "measured": ["Measured: refractive index 1.5014 (at 589 nm, greatest principal value, 298 K).", "Measured: refractive index 1.4873 (single crystal, at 718 nm, middle principal value).", "Measured: refractive index 1.4859 (at 589 nm, least principal value, 298 K).", "Measured: refractive index 1.4969 (single crystal, at 718 nm, greatest principal value).", "Measured: refractive index 1.4916 (at 589 nm, middle principal value, 298 K).", "Measured: size of the birefringence 0.0155 (monoclinic Tutton's salt, single crystal, at 589 nm)."], "ground_state": {"method": "r²SCAN+U", "program": "dft", "energy_above_hull_meV_per_atom": 0, "magnetic_order": "ferromagnetic", "kind_of_order_is_decided_in_this_method": false}, "notes_on_the_results": {"notes": ["Every transition is moved up by 1.09 eV, which makes the least direct gap 5.13 eV, as in HSE06. That is also its band gap.", "The transition across r²SCAN+U's least direct gap, at the zone-boundary point k = (0.5, 0, 0), is forbidden or nearly so: its Kane energy 2|p|²/m is under 0.01 eV. No transition at that point up to 3.0 eV higher has a mean Kane energy of 1 eV.", "Direct absorption that is under 1 per μm, but can still matter in a thick piece, begins at the least direct gap of 5.13 eV.", "Some polarisation reaches 1 per μm at 5.93 eV, and each has done so by 6.11 eV. But they don't all reach it at once until 7.22 eV.", "Up to 12 eV, the mean ε₂, smoothed by 0.1 eV, has a peak of 2.1 at 11.3 eV.", "The remaining notes are on the crystal's structure and ground state.", "The magnetic order is undecided, since the lowest states are too close to rank with confidence."]}, "run_times": {"this_property": ["HSE06 single point with band energies (62 atoms, 12 k-points, bands at 6 k-points, spin-polarised): 1.7 min on 32 vCPUs (AMD EPYC).", "r²SCAN+U single point with independent-particle optics (62 atoms, 63 k-points, 315 bands, k·p interpolation between the k-points, spin-polarised): 3.2 min on 16 vCPUs (AMD EPYC).", "r²SCAN+U single point with independent-particle optics (62 atoms, 63 k-points, 1 k-point for the optics, 107 empty bands, spin-polarised): 3.0 min on 16 vCPUs (AMD EPYC).", "Together these used 2.5 vCPU-hours."]}}